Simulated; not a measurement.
{"material": "amorphous In₅₄Sn₃₁Zr₁₅ oxide", "nominal_atomic_percent": {"In": 19.78, "O": 63.37, "Sn": 11.36, "Zr": 5.49}, "how_its_cells_were_made": "The learned potential PET-MAD-S 1.6 cooled 6 melts of about 101 atoms (starting temperature 3600 to 4100 K) at 79 to 250 K/ps, with its pressure corrected to DFT's, to 45% of their starting temperature, and then to 300 K in a few ps. VASP, in r²SCAN+rVV10 without spin, then relaxed each glass's atoms and volume at 0 K. Springs kept the hot anions from pairing. So fast a quench leaves more disorder than a real glass has, and the composition may really crystallise or unmix.", "cell": "Number 4 of 6. One cell's values scatter about the glass's.", "atoms_in_the_cell": {"In": 20, "O": 64, "Sn": 12, "Zr": 5}, "structure": {"method": "A learned potential's quench, last relaxed in r²SCAN+rVV10 by our DFT code.", "cubic_cell_side_angstrom": 10.897, "positions_angstrom": {"In": [[9.3, 4.05, 0.79], [3.58, 9.18, 7.72], [5.72, 1.97, 6.09], [7.52, 1.46, 3.01], [5.19, 9.68, 4.63], [1.09, 3.62, 9.49], [6.82, 5.89, 10.79], [0.27, 8.58, 6.67], [1.76, 7.36, 10.19], [2.33, 9.55, 2.45], [1.45, 1.88, 1.04], [0.89, 10.79, 8.93], [3.67, 1.58, 8.52], [0.02, 2.59, 5.67], [4.31, 3.64, 0.54], [4.0, 7.06, 1.59], [4.08, 1.57, 3.03], [0.16, 5.57, 7.18], [1.44, 4.71, 2.65], [2.91, 7.27, 5.06]], "O": [[7.56, 5.03, 1.67], [5.91, 7.56, 0.85], [0.3, 1.51, 10.18], [7.05, 1.1, 7.42], [5.25, 1.21, 10.07], [4.26, 0.22, 6.68], [8.55, 10.49, 2.27], [5.35, 4.61, 9.82], [3.04, 8.78, 0.56], [4.71, 7.44, 8.59], [10.2, 5.35, 2.23], [8.75, 7.92, 1.05], [7.48, 7.34, 9.44], [6.96, 9.43, 6.06], [10.76, 7.1, 10.82], [4.56, 8.23, 6.02], [3.05, 2.2, 4.8], [6.97, 3.78, 7.12], [1.6, 6.75, 2.07], [9.51, 4.8, 5.96], [9.31, 6.98, 3.85], [3.36, 10.67, 3.94], [10.47, 10.38, 7.39], [6.94, 5.89, 4.36], [5.65, 2.62, 2.05], [5.51, 10.3, 1.58], [3.0, 10.69, 9.4], [1.77, 1.23, 7.45], [10.32, 4.07, 8.49], [4.73, 5.16, 1.97], [0.08, 0.57, 1.92], [4.26, 5.55, 6.74], [5.47, 9.73, 9.0], [5.26, 3.85, 4.87], [10.12, 7.35, 8.08], [3.03, 0.49, 1.37], [10.89, 3.63, 3.87], [8.45, 1.55, 9.63], [8.2, 4.44, 9.97], [4.28, 3.03, 7.23], [8.73, 2.16, 1.41], [3.28, 6.04, 10.75], [1.02, 6.87, 5.8], [8.8, 0.83, 4.62], [9.48, 1.94, 6.97], [0.36, 9.01, 2.91], [9.51, 9.27, 5.23], [8.11, 9.64, 8.31], [2.12, 9.38, 5.99], [1.7, 8.61, 8.54], [5.85, 0.89, 4.26], [2.81, 3.12, 2.07], [7.77, 10.17, 10.82], [7.28, 6.89, 6.66], [10.42, 9.85, 10.28], [6.73, 8.69, 3.51], [2.8, 5.28, 4.27], [1.41, 3.87, 6.57], [0.54, 3.81, 0.64], [1.91, 5.52, 8.66], [0.62, 0.71, 4.78], [3.72, 8.17, 3.34], [2.92, 2.84, 10.06], [7.77, 3.39, 3.88]], "Sn": [[7.92, 7.94, 4.91], [3.22, 3.98, 5.72], [6.21, 5.26, 6.12], [7.11, 9.04, 1.55], [4.27, 10.41, 0.03], [2.42, 0.44, 5.68], [6.52, 8.3, 7.93], [3.94, 5.63, 8.83], [6.21, 4.41, 3.03], [6.9, 0.27, 9.28], [10.48, 7.32, 2.0], [10.17, 10.6, 3.62]], "Zr": [[8.51, 3.18, 8.33], [9.32, 8.22, 9.75], [8.73, 0.01, 6.58], [9.45, 0.53, 0.39], [9.2, 4.86, 4.05]]}}, "density": {"method": "The volume that VASP's r²SCAN+rVV10 gave after the learned potential's quench.", "known_error": "It was 4% from the measured density (root mean square) in 45 oxide glasses and dense films.", "g_per_cm3": 6.67}, "thermal_conductivity": {"method": "Calculated by the harmonic theory of Allen and Feldman, in r²SCAN+rVV10 without spin, by our plane-wave PAW DFT code. That relaxed the cell's atoms again at its volume, to 0.003 eV/Å, and found its force constants by perturbation theory, at 500 eV and Γ. They were interpolated to 4×4×4 wavevectors, with the long-ranged forces of the Born charges. A mode's diffusivity sums its couplings to the others by the heat flux, and we gave that sum's delta function a Gaussian's standard deviation of 1 meV, which is four spacings of the lower half of the modes. The modes have Bose–Einstein statistics, and the structure is frozen at every temperature. Anharmonicity, the long free paths of sound waves, any electrons' heat and a film's interfaces are left out.", "known_error": "It usually reads low, and it failed its check on films. For about 55 bulk oxide glasses at room temperature, it gave a median 0.8 of the measured value, and 0.65 to 1.1 for eight in ten. About a quarter of those were measured as diffusivities, which we multiplied by our own heat capacities. For 19 oxide and nitride films the median was 0.8 too, but that range was 0.5 to 1.6, and it predicted the changes between one laboratory's films no better than assuming none. In–Zn and In–Ga–Zn oxides read 0.45 to 0.75, and no oxide of Hf or Zr could be checked. Other temperatures are nearly unchecked, and the cold values can be much lower still, as Si₃N₄'s was at 100 K.", "at_300_k_w_per_m_k": 0.855, "along_x_y_and_z_at_300_k_w_per_m_k": [0.852, 0.857, 0.855], "by_temperature_w_per_m_k": {"100 K": 0.462, "150 K": 0.617, "200 K": 0.726, "250 K": 0.802, "300 K": 0.855, "400 K": 0.919, "500 K": 0.954, "600 K": 0.974}}, "dielectric_response": {"method": "Perturbation theory in r²SCAN+rVV10 by our DFT code, on a shifted 2×2×2 mesh, with the ions' part from the harmonic modes at Γ. One soft mode can dominate that part in a cell.", "known_error": "These weren't themselves checked against measurements. In 356 oxide cells both constants were a median 2% above those of a method in VASP, whose static constant erred by about 25% against measured oxides. That one was 1.6 to 1.8 times too high for five of nine films with much La or Zr, and only 0.4 to 0.6 of the four highest measured constants, those of Nb₂O₅, SrTa₂O₆, LaLuO₃ and a bismuth borate.", "electronic_dielectric_constant": 4.44, "static_dielectric_constant": 17.8, "mean_born_charges_e": {"In": 3.36, "O": -2.21, "Sn": 4.09, "Zr": 5.01}}, "notes_on_the_results": {"remarks": ["2 of the 6 melts showed Bragg peaks at first, and ended amorphous only when cooled again, faster."]}, "run_times": ["r²SCAN+rVV10 relaxation, perturbation theory with a field and Allen–Feldman sums in our DFT code (101 atoms): 648 s on 16 vCPUs (AMD EPYC)."]}